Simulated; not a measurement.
{"formula": "TlAuBr2Cl2", "space_group": "C2/c", "property": "Bader charges", "method": {"name": "r²SCAN+rVV10, with Bader's analysis of the density", "program": "our DFT code", "known_error": "In our tests on over 100 crystals, our DFT code's and VASP's mean charges of an element differed by 0.01 e in the median, and by about 0.3 e at most, in perchlorates, where our DFT code's match a calculation with all the electrons."}, "notes": ["A Bader charge is not an oxidation state: in a salt it's usually smaller, and in an alloy it also counts how the atoms share the space.", "Our own script averages the atoms' charges, and gives any maximum of the density on a bond between two like atoms of a non-metal or metalloid to those atoms.", "The values leave out spin–orbit coupling.", "The remaining notes are on the crystal's structure and ground state.", "In our tests on compounds of Rh, Ir, Pd, Pt or Au with oxygen or a halogen, the gap in r²SCAN+rVV10 was typically 30 to 50% narrower than HSE06's, which may itself be too wide."], "values": {"mean_charges_e": {"Tl": 0.77, "Au": 0.67, "Br": -0.29, "Cl": -0.43}, "mean_basin_volumes_Å3": {"Tl": 30.7, "Au": 21.1, "Br": 32.3, "Cl": 27.6}}, "structure": {"cell": {"a": 12.261, "b": 5.815, "c": 9.849, "beta": 102.13}, "sites": [["Tl", "4e", 0, 0.2214, 0.25], ["Au", "4c", 0.25, 0.25, 0], ["Br", "8f", 0.2309, 0.0746, 0.6531], ["Cl", "8f", 0.059, 0.2653, 0.931]], "relaxed_in": "r²SCAN+rVV10", "starting_structure": "a calculated one, made by putting other elements into a structure from the Materials Project or the Crystallography Open Database and relaxing it with the learned potential PET-OMat"}, "ground_state": {"method": "r²SCAN+rVV10", "program": "our DFT code", "energy_above_hull_meV_per_atom": 0, "magnetic_order": "none"}, "run_times": {"this_property": ["Our DFT code, r²SCAN+rVV10 single point with Bader charges (12 atoms, 120 k-points): 10 s on 16 vCPUs (AMD EPYC)."]}}